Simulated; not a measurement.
{"formula": "LaMgPd4Sb2", "space_group": "R-3m", "property": "optical response and colour of a metal", "method": {"name": "r²SCAN", "program": "dft", "known_error": "In our tests on 21 metals, its reflectance near 633 nm missed the measured one by 4 percentage points in the median, but by 19 to 28 in copper, TiN and AuAl₂, and in an earlier test by 38 in VN."}, "notes": ["The spectrum is that of independent particles, without local fields or spin–orbit coupling. The free electrons' damping isn't calculated, but taken as 0.1 eV. The transitions between bands are smeared by 0.1 eV, and their lifetimes, which would smooth peaks and dips, are left out.", "A reflectance is a flat surface's at normal incidence, and the colour is that of its mirror reflection in daylight. They and ε are means over polarisations. The film is free-standing and has that mean ε, and the sunlight is AM1.5G. The sphere is far smaller than the wavelength, and a value for a range is a mean over photon energy.", "r²SCAN misplaces the f levels of La, so the transitions from or to them are unreliable.", "The lowest plasmon is taken as the first energy at which ε₁ rises through zero with an ε₂ under 2, or under 5 if that zero is sharp. The strongest peak of energy loss can lie far higher. Over 8 eV ε₁ often grazes zero, so the plasmon can be many eV wide, and another zero could have counted. Its energy hasn't been tested against measurement."], "values": {"unscreened_plasma_energy_of_free_electrons_eV": 4.02, "least_unscreened_plasma_energy_over_polarisations_eV": 1.93, "polarisation_of_plasmon_and_onset": "across c", "lowest_plasmon_eV": 12.5, "interband_onset_eV": null, "reflectance_percent": {"450 nm": 39, "550 nm": 41, "633 nm": 52, "650 nm": 54}, "permittivity_at_633_nm": {"ε1": -3.0, "ε2": 12}, "interband_ε2": {"0.5 eV": 34, "0.75 eV": 34, "1 eV": 20, "1.25 eV": 28, "1.5 eV": 22, "2 eV": 11, "3 eV": 10, "5 eV": 7.7}, "plasmonic_quality_−ε1/ε2_at_633_nm": 0.26, "colour_CIELAB": {"L*": 71, "a*": 5, "b*": 4, "C*": 7}, "sunlight_absorbed_by_an_opaque_piece_percent": 45, "daylight_through_a_10_nm_film_percent": 40, "width_of_hyperbolic_range_eV": 0.0, "absorption_of_a_small_sphere_in_water_um2_per_um3": {"400 to 700 nm": 21, "700 to 1350 nm": 6.0}, "mean_interband_ε2_from_800_to_2500_nm": 28}, "structure": {"cell": {"a": 4.549, "c": 26.442}, "sites": [["La", "3a", 0, 0, 0], ["Mg", "3b", 0, 0, 0.5], ["Pd", "6c", 0, 0, 0.1394], ["Pd", "6c", 0, 0, 0.4027], ["Sb", "6c", 0, 0, 0.2453]], "relaxed_in": "r²SCAN", "starting_structure": "a calculated one from the Alexandria database"}, "ground_state": {"method": "r²SCAN", "program": "dft", "energy_above_hull_meV_per_atom": 80, "magnetic_order": "none"}, "notes_on_the_results": {"notes": ["The free electrons' plasma energy is 4.02 eV (4.7 across c and 1.9 along c). The plasmon is given for light polarised across c, where the crystal conducts best. That polarisation's ε₁ first rises through zero at 2.11 eV, but with an ε₂ of 7.4 that is too damped to count as a plasmon. The lowest zero that is sharp, or has little loss, is the plasmon at 12.50 eV.", "For light polarised across c, the ε₂ of the transitions between bands is already over 1 at 0.3 eV, the lowest energy that is looked at, so no onset is given. A clear window, in which it stays under 1 just above the plasmon, is looked for only where the plasmon lies under 5 eV.", "At 633 nm, depending on the polarisation, it reflects 50% across c and 55% along c, a contrast of 6 points by the unrounded values.", "Between 0.5 and 5 eV, a small sphere of it in water absorbs with its most prominent peak at 2.04 eV, where its cross-section for each volume is 23 μm² per μm³ and ε is −1.6 + 7.3i for the polarisation that absorbs most. By 5 eV that cross-section has risen further, to 55. The sphere's plasmon needs ε₁ near −3.5 and a small ε₂.", "From 0.3 eV, the lowest energy that is looked at, to 1.56 eV, ε₁ is negative for one polarisation and positive for another, and that is the widest of several such stretches. But to count as hyperbolic it has to be larger in size than ε₂ in both, and no such range is 0.05 eV wide. Within that stretch it comes nearest at 0.92 eV, where ε is −27 + 30i across c and 23 + 16i along c."]}, "run_times": {"this_property": ["r²SCAN single point with independent-particle optics (8 atoms, 400 k-points, 141 bands, k·p interpolation between the k-points): 74 s on 4 vCPUs (AMD EPYC)."]}}